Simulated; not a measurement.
{"subject": "Diffusion of one Bi adatom on bare β-Mo₂N(001)", "series": ["Adatoms on bare β-Mo₂N(001), in which the adatom changes", "Bi adatoms on bare faces of compounds and semiconductors, in which the substrate changes"], "substrate": "The cell has Mo₆₄N₃₂ and one adatom, in 12.01 × 12.01 Å at 90°, and is 21.9 Å high. The slab was cut from the bulk crystal, with 4 atomic layers. The lowest 2 are held at the bulk's places. The best arrangements from annealing with the learned potential PET-MAD-S were at most 0.01 eV lower in DFT. Its lattice constants are r²SCAN+rVV10's. In r²SCAN+rVV10 this slab is slightly lower with weak magnetic moments, which may be an artefact of the functional. The clean slab was relaxed in each semilocal method, also from one random shake, which found nothing lower by over 0.02 eV.", "method": {"rev-vdW-DF2": "Plane-wave PAW in the DFT code, with a cutoff of 510 eV (the middle of a smooth one), 3 × 3 k-points centred on Γ, Gaussian smearing of 0.15 eV extrapolated to zero, and a dipole correction. Sites and saddles were run without spin, unless a test of each found a lower magnetic state. Each site and saddle is converged to 0.03 eV/Å on DFT's own forces, and each saddle's DFT curvature along its path is negative or nearly zero, unless a doubt says otherwise. Forces had an SCF tolerance of 1e-6 eV an atom, which is looser than the default. Each energy had the default, and the program's search for lower electronic states. In a magnetic slab that search keeps the order of the slab's moments.", "r²SCAN+rVV10": "Converged in the same way in the same cell, with a cutoff of 510 eV. Its points began at rev-vdW-DF2's, and it had no search of its own for other sites or paths.", "RPBE": "Converged in the same way in the same cell, with a cutoff of 510 eV. Its points began at rev-vdW-DF2's, and it had no search of its own for other sites or paths.", "search": "The learned potential PET-MAD-S v1.6.0 and then PET-OMAD-S v1.0.0, corrected to this case's 19 rev-vdW-DF2 points, proposed the structures. From 9 unlike places it found 2 sites and traced 1 path between sites. Exchange with the surface's atoms isn't covered. Every energy here is DFT's, but which sites a saddle joins, and the stability of each point in other directions, rest on that corrected potential.", "left_out": "The energies have no zero-point or thermal part, and no spin–orbit coupling. The cell is neutral, and the surface has no defects but those named."}, "known_errors": ["Against 87 measured barriers on flat faces, mostly of metals, r²SCAN+rVV10's median error is 26% (0.08 eV), more often too high than too low, which misses our mark of 20%. Between cases that share an adatom or a substrate and differ by over 0.1 eV, it has the right order in 169 of 186 pairs, with a mean error of 47% of the mean difference. The measurements have errors too, and those of different laboratories sometimes differ severalfold. Only 9 of them aren't on metals (Ge(001), Si(001), TiO2(110), graphene), and there the median error is 31% (0.09 eV), or 26% in PBEsol.", "Against 26 measured adsorption energies of metal atoms, nearly all on metals, r²SCAN+rVV10's median error is 26% (0.53 eV; always guessing the measured median gives 15%), and it binds too strongly in 21. That misses our mark of 10%.", "A harder search from other starts, begun on another potential, was made for 19 random cases of this sort (4 slower ones, on the less symmetric faces above all, had not ended, and may do worse). It changed 1 of 18 barriers by over 0.03 eV (+0.12 eV), and 3 more had a value in only one of the searches. Rearranged structures are only met by chance, and it met one over 0.1 eV below the usual search's lowest in 4 of those cases. In one its lowest site was 0.1 eV (3%) lower.", "Thicker or wider slabs of this sort weren't tried with an adatom."], "meanings": "An adsorption energy is from the clean slab and the free atom, and is negative where the atom binds. A barrier for hopping is the highest saddle on the lowest route that was found from the adatom's lowest site to a copy of it, less that site's energy. A structure counts as rearranged, and not as a site, if an atom of the slab has left its place, or if the adatom lies over 2 Å below where it would touch the slab from above (by covalent radii).", "doubts": ["Some of these results are doubtful; see the notes after them."], "energies_eV": {"barrier for hopping, in the easiest direction": {"rev-vdW-DF2": 1.456, "r²SCAN+rVV10": 1.549, "RPBE": 1.396}, "adsorption energy": {"rev-vdW-DF2": -4.288, "r²SCAN+rVV10": -4.181, "RPBE": -3.387}}, "agreement_between_methods": ["The barrier for hopping spans 0.153 eV among these 3 methods, or 10% of their mean size.", "The adsorption energy spans 0.901 eV among these 3 methods, or 23% of their mean size.", "They agree on the sign of each energy that more than one of them gives."], "rates_per_second": {"about": "At 25, 100, 250 and 400 °C, for crossing one copy of that saddle from the site that its barrier counts from, by transition-state theory with no tunnelling or recrossing. Every method takes rev-vdW-DF2's prefactors, which treat the adatom alone, on a held slab, as a quantum harmonic oscillator. The prefactors haven't been checked against measurements, and an error of 0.1 eV in a barrier changes a rate 49-fold at 25 °C and 5.6-fold at 400 °C.", "hopping, in the easiest direction": {"prefactor": "2.9e12, 2.9e12, 2.9e12, 2.9e12 (from vibrations of 1.8, 2.2 and 3.0 THz at the site, and 1.4 and 3.0 THz across the saddle)", "rev-vdW-DF2": "7.2e-13, 6.4e-8, 2.8e-2, 3.7e1", "r²SCAN+rVV10": "1.9e-14, 3.5e-9, 3.5e-3, 7.4e0", "RPBE": "7.5e-12, 4.1e-7, 1.0e-1, 1.0e2", "fastest_over_slowest": "3.9e2, 1.2e2, 30, 14"}}, "routes_in_rev-vdW-DF2": {"barrier for hopping, in the easiest direction": "Routes of this height span the whole plane. On the corrected potential one of them has 2 moves, of 3.0 and 3.0 Å, and advances by (-3.0, 3.0) Å."}, "sites_and_saddles_in_rev-vdW-DF2": {"lowest site": {"nearest_neighbours_A": "2 Mo at 2.91, 2 Mo at 2.97", "height_over_the_clean_slab's_outermost_atom_A": 1.79, "most_displaced_atom_of_the_slab": "N, by 0.08 Å", "adatom's_Bader_charge_e": -0.25, "adatom's_Hirshfeld_moment_muB": 0.0, "change_in_the_work_function_eV": 0.18, "atoms_around_the_adatom_A": "Bi 0.00 0.00 0.00; Mo 1.47 -1.47 -2.05; Mo -1.47 1.47 -2.05; Mo -1.47 -1.47 -2.12; Mo 1.47 1.47 -2.12; N 3.06 0.00 -1.84; N -3.06 0.00 -1.84; N 0.01 -3.06 -1.84; N 0.00 3.06 -1.84; Mo 0.00 0.00 -3.87"}, "saddle of the hop": {"energy_over_the_lowest_site_eV": 1.456, "nearest_neighbours_A": "1 N at 2.66, 1 Mo at 2.90, 1 Mo at 2.91", "height_over_the_clean_slab's_outermost_atom_A": 2.11, "most_displaced_atom_of_the_slab": "N, by 0.34 Å", "adatom's_Bader_charge_e": -0.07, "adatom's_Hirshfeld_moment_muB": 0.0, "change_in_the_work_function_eV": 0.12, "adatom's_rough_share_of_the_motion_along_the_path": 0.97, "atoms_around_the_adatom_A": "Bi 0.00 0.00 0.00; N 0.06 -1.04 -2.45; Mo 1.59 0.55 -2.35; Mo -1.43 0.50 -2.48; Mo -1.50 -2.54 -2.38; Mo 1.54 -2.51 -2.48; N -2.97 2.02 -2.13"}, "other site 1": {"energy_over_the_lowest_site_eV": 1.264, "nearest_neighbours_A": "1 N at 2.45, 1 Mo at 3.12, 1 Mo at 3.13, 2 Mo at 3.16", "height_over_the_clean_slab's_outermost_atom_A": 1.99, "most_displaced_atom_of_the_slab": "N, by 0.46 Å", "adatom's_Bader_charge_e": -0.05, "adatom's_Hirshfeld_moment_muB": 0.0, "change_in_the_work_function_eV": 0.04, "atoms_around_the_adatom_A": "Bi 0.00 0.00 0.00; N 0.00 0.00 -2.45; Mo 1.54 1.54 -2.24; Mo -1.54 -1.54 -2.24; Mo -1.48 1.48 -2.37; Mo 1.48 -1.48 -2.37"}}, "clean_surface": {"work_function_eV": {"rev-vdW-DF2": 4.14, "r²SCAN+rVV10": 3.77, "RPBE": 3.64}, "top_layer's_d_band_centre_from_the_Fermi_level_eV": {"rev-vdW-DF2": {"Mo": -0.27}}, "largest_Hirshfeld_moment_of_an_atom_muB": {"rev-vdW-DF2": 0.0, "r²SCAN+rVV10": 0.51, "RPBE": 0.0}}, "free_atom": {"moment_muB": {"rev-vdW-DF2": 3.0, "r²SCAN+rVV10": 3.0, "RPBE": 3.0}}, "notes_on_the_results": {"doubts": ["The clean slab is magnetic in r²SCAN+rVV10 (up to 0.51 μB on an atom), but not in rev-vdW-DF2 and RPBE. That magnetism may be an error of the functional, which its values then carry."]}, "run_times": ["r²SCAN+rVV10 relaxation of a clean slab (96 atoms): 3,805 s on 16 vCPUs (AMD EPYC).", "rev-vdW-DF2 relaxation of a clean slab, 2 runs (96 atoms): 217 to 707 s each on 16 vCPUs (AMD EPYC).", "search for sites and paths on the learned potential PET-MAD-S v1.6.0 (97 atoms): 204 s on 8 vCPUs (AMD EPYC).", "rev-vdW-DF2 single points that steer the search in the DFT code, 3 runs (97 atoms): 53 to 471 s each on 16 vCPUs (AMD EPYC, AMD EPYC 9755, Intel Xeon).", "search for sites and paths on the learned potential PET-OMAD-S v1.0.0, corrected to the DFT points so far, 3 runs (97 atoms): 72 to 190 s each on 8 vCPUs (AMD EPYC).", "rev-vdW-DF2 points that settle a minimum, and its search for lower states, in the DFT code, 2 runs (97 atoms): 961 to 1,176 s each on 16 vCPUs (Intel Xeon).", "rev-vdW-DF2 points that settle a saddle, and its search for lower states, in the DFT code (97 atoms): 1,007 s on 16 vCPUs (Intel Xeon).", "rev-vdW-DF2 single point of a clean slab, with the search for lower states, in the DFT code (96 atoms): 525 s on 16 vCPUs (AMD EPYC).", "rev-vdW-DF2 states of a free atom in the DFT code (1 atoms): 38 s on 8 vCPUs (AMD EPYC).", "rev-vdW-DF2 single points for the adatom's vibrations in the DFT code, 2 runs (97 atoms): 339 to 924 s each on 16 vCPUs (Intel Xeon).", "r²SCAN+rVV10 single point of a clean slab, with the search for lower states, in the DFT code (96 atoms): 1,159 s on 16 vCPUs (AMD EPYC).", "r²SCAN+rVV10 states of a free atom in the DFT code (1 atoms): 66 s on 8 vCPUs (AMD EPYC).", "r²SCAN+rVV10 points that settle a minimum, and its search for lower states, in the DFT code (97 atoms): 462 s on 32 vCPUs (AMD EPYC).", "r²SCAN+rVV10 points that settle a saddle, and its search for lower states, in the DFT code (97 atoms): 1,092 s on 32 vCPUs (AMD EPYC).", "RPBE relaxation of a clean slab, 2 runs (96 atoms): 234 to 774 s each on 16 vCPUs (AMD EPYC).", "RPBE single point of a clean slab, with the search for lower states, in the DFT code (96 atoms): 645 s on 16 vCPUs (AMD EPYC).", "RPBE states of a free atom in the DFT code (1 atoms): 24 s on 8 vCPUs (AMD EPYC).", "RPBE points that settle a minimum, and its search for lower states, in the DFT code (97 atoms): 797 s on 16 vCPUs (AMD EPYC).", "RPBE points that settle a saddle, and its search for lower states, in the DFT code (97 atoms): 993 s on 16 vCPUs (AMD EPYC)."]}